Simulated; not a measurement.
{"formula": "LaYO3", "space_group": "Pnma", "property": "band gap", "method": {"name": "HSE06, without phonons or spin–orbit coupling, but for the values that name the coupling", "program": "dft"}, "notes": ["HSE06's band edges were sought on its k-mesh, at points where the ground state's bands lie at or near their edges, and where its own levels pointed to a narrower gap. So a place that symmetry doesn't fix is usually taken from those bands, and is only rough.", "Coordinates of k are in the reciprocal axes of the conventional cell."], "values": {"band_gap_eV": 6.31, "gap_type": "indirect, but nearly direct", "valence_top_at": "near k = (0.12, 0.03, 0.3)", "conduction_bottom_at": "near k = (0, 0, 0.24)", "least_direct_gap_eV": 6.33, "least_direct_gap_at": "near k = (0.12, 0.03, 0.3)", "band_gap_with_spin_orbit_eV": 6.31}, "structure": {"cell": {"a": 6.089, "b": 8.526, "c": 5.885}, "sites": [["La", "4c", 0.0489, 0.25, 0.4844], ["Y", "4a", 0, 0, 0], ["O", "4c", 0.4405, 0.25, 0.6296], ["O", "8d", 0.1938, 0.569, 0.692]], "relaxed_in": "r²SCAN", "starting_structure": "a calculated one from the Materials Project"}, "ground_state": {"method": "r²SCAN", "program": "dft", "energy_above_hull_meV_per_atom": 16, "band_gap_eV": 4.97, "magnetic_order": "none"}, "notes_on_the_results": {"notes": ["At their nearest, the two edges' k-points lie 0.14 Å⁻¹ apart.", "Spin–orbit coupling doesn't change the gap in r²SCAN on this structure, and so is taken not to change HSE06's."], "on_the_method": {"known_error": "In our tests on 19 crystals other than halides to which it gave over 6 eV, HSE06 missed the measured gap, mostly an edge of absorption, by 0.65 eV on average, and was usually too narrow."}}, "run_times": {"this_property": ["HSE06 single point with band energies (20 atoms, 24 k-points, bands at 5 k-points): 4.3 min on 16 vCPUs (Intel Xeon).", "r²SCAN+SOC single point with band energies (20 atoms, 36 k-points, with a search for the band edges): 5.7 min on 16 vCPUs (AMD EPYC).", "Together these used 2.7 vCPU-hours.", "Of these, the runs added for a study of the band edges with spin–orbit coupling used 92 vCPU-minutes."]}}